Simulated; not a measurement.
{"formula": "C17H15NO4S", "space_group": "P-1", "property": "spin–orbit splittings at the band edges", "method": {"name": "r²SCAN with spin–orbit coupling", "program": "dft", "known_error": "In our tests on 11 semiconductors with no atom heavier than tellurium, r²SCAN's split-off energies were typically 5% under the measured ones (in Carrier and Wei, arXiv:cond-mat/0403409), while its gaps are usually too narrow, and its spin splittings have had only one test against measurement (Sakano et al., arXiv:1205.3005)."}, "notes": ["The bands, and so the gap, were made self-consistent with spin–orbit coupling, with no atom moved.", "The crystal has an inversion, which with time reversal keeps every level twofold, so no band's spins are split.", "Coordinates of k are in the reciprocal axes of the conventional cell.", "The remaining notes are on the crystal's structure and ground state.", "In a crystal of molecules, the gap in r²SCAN+rVV10 was typically 35 to 45% narrower than by G₀W₀ in our tests."], "values": {"r²SCAN_gap_without_the_coupling_eV": 2.85, "r²SCAN_gap_with_the_coupling_eV": 2.85, "valence_top_at": "zone-boundary point k = (0, 0.5, −0.5)", "conduction_bottom_at": "zone-boundary point k = (0.5, −0.5, 0.5)", "valence_spin_splitting_meV": 0, "valence_spin_splitting_coefficient_α_eV_Å": 0, "conduction_spin_splitting_meV": 0, "conduction_spin_splitting_coefficient_α_eV_Å": 0}, "structure": {"cell": {"a": 5.734, "b": 8.008, "c": 15.81, "alpha": 101.75, "beta": 89.88, "gamma": 99.86}, "sites": [["C", "2i", 0.0313, 0.1521, 0.4354], ["C", "2i", 0.0371, 0.2811, 0.518], ["C", "2i", 0.0395, 0.3948, 0.8993], ["C", "2i", 0.0632, 0.5339, 0.6698], ["C", "2i", 0.0987, 0.1171, 0.9248], ["C", "2i", 0.1129, 0.9577, 0.1201], ["C", "2i", 0.1513, 0.5727, 0.3587], ["C", "2i", 0.1648, 0.6988, 0.4341], ["C", "2i", 0.1736, 0.2944, 0.9346], ["C", "2i", 0.1703, 0.6825, 0.146], ["C", "2i", 0.185, 0.0567, 0.6918], ["C", "2i", 0.2066, 0.942, 0.6041], ["C", "2i", 0.2521, 0.3886, 0.5475], ["C", "2i", 0.2521, 0.8615, 0.157], ["C", "2i", 0.2657, 0.5144, 0.6227], ["C", "2i", 0.4225, 0.1469, 0.7357], ["C", "2i", 0.4636, 0.9494, 0.209], ["H", "2i", 0.0727, 0.6336, 0.7282], ["H", "2i", 0.0994, 0.5331, 0.9075], ["H", "2i", 0.0809, 0.1552, 0.6843], ["H", "2i", 0.0854, 0.9784, 0.7331], ["H", "2i", 0.2024, 0.0364, 0.9503], ["H", "2i", 0.2728, 0.6031, 0.1728], ["H", "2i", 0.308, 0.5553, 0.322], ["H", "2i", 0.2919, 0.0191, 0.5588], ["H", "2i", 0.3326, 0.7818, 0.4558], ["H", "2i", 0.3216, 0.8478, 0.6079], ["H", "2i", 0.3388, 0.3537, 0.97], ["H", "2i", 0.4061, 0.3726, 0.509], ["H", "2i", 0.4044, 0.2724, 0.7756], ["H", "2i", 0.432, 0.5996, 0.6442], ["H", "2i", 0.4468, 0.823, 0.3122], ["O", "2i", 0.174, 0.1361, 0.1334], ["O", "2i", 0.2154, 0.1243, 0.4004], ["O", "2i", 0.4579, 0.3915, 0.192], ["O", "2i", 0.4374, 0.8129, 0.9344], ["N", "2i", 0.4438, 0.8893, 0.7887], ["S", "2i", 0.4542, 0.2169, 0.1477]], "relaxed_in": "r²SCAN+rVV10", "starting_structure": "a measured one from the Crystallography Open Database"}, "ground_state": {"method": "r²SCAN+rVV10", "program": "dft", "energy_above_hull_meV_per_atom": 228, "magnetic_order": "none"}, "notes_on_the_results": {"notes": ["Without the coupling, neither edge is a threefold level that lies clear of the other bands, so no split-off energy is given.", "The remaining notes are on the crystal's structure and ground state.", "Its volume ends 8% smaller than in the measured structure from which it began. The calculation leaves out thermal and zero-point expansion."]}, "run_times": {"this_property": ["r²SCAN single point, 2 runs (76 atoms): 12 s (18 k-points) and 23 s (64 k-points) on 16 vCPUs (AMD EPYC).", "r²SCAN single point with band energies, 2 runs (76 atoms, 18 k-points): 18 s (bands at 52 k-points) and 45 s (bands at 70 k-points) on 16 vCPUs.", "r²SCAN+SOC single point with band energies (76 atoms, 18 k-points, with a search for the band edges over many further k-points): 58 s on 16 vCPUs (Intel Xeon).", "Together these used 42 vCPU-minutes."]}}